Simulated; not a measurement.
{"reaction": "GeCl4(NH2Me) → GeCl4 + MeNH2", "what": "Loss of NH2Me from tetrachloro(methylamine)germanium as a neutral molecule, in the gas", "ligands": {"NH2Me": "methylamine"}, "about": "Each species is calculated as one uncharged molecule in vacuum, in its lowest form found, whatever its form in a real solid, liquid or vapour. Molecules are chosen to fill series, and some have never been made.", "series": ["Loss of NH2Me from MCl4(NH2Me) as a neutral molecule, in the gas", "Loss of L from GeCl4L as a neutral molecule, in the gas"], "method": {"program": "Our DFT code, in Gaussian basis sets, with all electrons and scalar relativity (X2C).", "structures": "Shapes, conformers and spins were searched with the learned potential OrbMol-v2. The lowest few of each spin were then relaxed in PBE0-D3(BJ), which also gave the harmonic vibrations. That used x2c-TZVPPall on C and H, and the energies' basis on other atoms.", "energies": "Single points on those structures, each with a search for lower electronic states, in x2c-TZVPPall (quadruple zeta from K on) with added diffuse functions, and with no counterpoise correction. Open shells are unrestricted, and so is a singlet where that lowers it. Each species has the spin that is lowest in ωB97M-V, which is the main method. ωB97M(2) is a double hybrid.", "CCSD(T)": "On restricted Hartree–Fock orbitals, in x2c-TZVPPall, plus MP2's change on going to x2c-QZVPPall with added diffuse functions. Hf to Hg instead have cc-pwCVTZ-PP and cc-pwCVQZ-PP, with core potentials. The valence is correlated, with any shells just under it, and the rest is frozen. It isn't extrapolated to a complete basis.", "ωB97M-V in PySCF": "A repeat in a second code, PySCF, on the same structures, in def2-TZVPPD, which has core potentials beyond Kr and otherwise no relativity.", "thermal_terms": "An ideal gas at 1 bar, of rigid rotors with PBE0-D3(BJ)'s unscaled harmonic vibrations. The entropy of modes under about 100 cm⁻¹ is damped by Grimme's formula. Only one conformer counts, so entropies and free energies of floppy molecules are rough. All the methods share these terms, and the spin–orbit shift.", "charges_and_bond_orders": "Intrinsic charges and spin populations come from our DFT code's own form of intrinsic atomic orbitals, and bond orders are Wiberg–Mayer indices in similar orbitals.", "spin_orbit_coupling": "Only degenerate radicals' first-order lowering is counted, from their PBE0 orbitals, or for a free atom from our DFT code's built-in PBE atom."}, "check_against_measurements": "This reaction counts as unchecked, as the check had too few cases like it. On 25 measured binding enthalpies of neutral ligands (mostly CO on transition metals, and amines and ethers on group 13), ωB97M-V is off by a mean of 13 kJ/mol (12%), and misses the marks that were set beforehand.", "check_of_the_search": "Of 139 random reactions that were searched again, with 2.5 times the effort and other random starts, 0 of 263 species and 2 of 32 saddles came out over 4 kJ/mol lower. The largest fall in a barrier was 41 kJ/mol (13%). The reaction enthalpies moved by a mean of 0.1 kJ/mol (0.04%). That leaves out 1 whose repeat hadn't ended.", "products_less_reactants": {"enthalpy_at_298_K_kJ_per_mol": {"ωB97M-V": 31.4, "PBE0-D3(BJ)": 33.9, "r²SCAN-D4": 35.2, "ωB97M(2)": 30.1, "CCSD(T)": 28.1, "ωB97M-V in PySCF": 36.4}, "agreement": "The 6 values agree on its sign. They span 8 kJ/mol, or 27% of ωB97M-V's.", "its_parts_kJ_per_mol": {"ωB97M-V electronic energy": 40.6, "spin–orbit shift": 0.0, "PBE0-D3(BJ) zero-point energy": -10.5, "heating to 298 K": 1.3}, "PBE0-D3(BJ)_entropy_at_298_K_J_per_mol_K": 152, "ωB97M-V_Gibbs_energy_at_1_bar_kJ_per_mol": {"298 K": -14, "500 K": -46, "700 K": -77}, "D3(BJ)_dispersion's_part_of_PBE0's_value_kJ_per_mol": 16.3}, "the_broken_bond_in_PBE0-D3(BJ)": {"ligand": "NH2Me", "distances_Å": {"Ge–N": 2.199}, "bond_order": 0.38, "relaxed_force_constant_N_per_m": 54, "ligand's_intrinsic_charge_e": 0.27, "ligand's_Bader_charge_e": 0.16, "electronic_energy_to_part_the_unrelaxed_fragments_kJ_per_mol": 118, "their_relaxation_afterwards_kJ_per_mol": {"the rest": -73, "the ligand": -2}}, "ceilings_on_the_rate": {"method": "A rough ceiling, as no path was searched: the equilibrium constant, times the rate at which the two products would rejoin if every collision of hard spheres 5 Å across did so, and at most kT/h. A barrier to rejoining, a change of spin or the need to line up makes the real rate lower, perhaps by powers of ten. It's the forward rate alone, in the high-pressure limit, so a small molecule at a reactor's pressure can be far slower, and a surface far faster. The rates aren't checked against measurements, and an error of 10 kJ/mol changes one 8-fold at 300 °C. The methods share their entropies, whose error can be tenfold too, and isn't in the spread.", "200 °C": "In every method it's at the cap that kT/h sets, 10^13.0 per s, so the energies don't limit it.", "300 °C": "In every method it's at the cap that kT/h sets, 10^13.1 per s, so the energies don't limit it.", "400 °C": "In every method it's at the cap that kT/h sets, 10^13.1 per s, so the energies don't limit it."}, "species": [{"species": "GeCl4(NH2Me)", "name": "tetrachloro(methylamine)germanium", "formula": "CH5Cl4GeN", "spin": "singlet", "starts_relaxed": {"by the learned potential": 40, "by DFT, until clearly higher": 2}, "in_PBE0-D3(BJ)": {"bonds_to_the_centre": [{"ligand": "Cl", "count": 3, "distances_Å": {"Ge–Cl": 2.164}, "bond_order": 0.81, "relaxed_force_constant_N_per_m": 202, "ligand's_intrinsic_charge_e": -0.32}, {"ligand": "Cl", "count": 1, "distances_Å": {"Ge–Cl": 2.184}, "bond_order": 0.79, "relaxed_force_constant_N_per_m": 201, "ligand's_intrinsic_charge_e": -0.34}, {"ligand": "NH2Me", "count": 1, "distances_Å": {"Ge–N": 2.199}, "bond_order": 0.38, "relaxed_force_constant_N_per_m": 54, "ligand's_intrinsic_charge_e": 0.27}], "angles_degrees": {"Cl–Ge–Cl": [96, 97, 118, 121], "Cl–Ge–N": [82, 84, 85, 179]}, "centre's_charge_e": {"intrinsic": 1.02, "Bader": 2.01}, "dipole_moment_D": 6.08, "highest_filled_level_eV": -8.41, "orbital_gap_eV": 6.1, "zero_point_energy_kJ_per_mol": 194.1, "entropy_at_298_K_J_per_mol_K": 437, "strongest_harmonic_infrared_bands_[cm⁻¹,km/mol]": [[382, 108], [416, 171], [659, 36], [1048, 73], [1063, 42]], "atoms_Å": "Ge 0.000 0.000 0.000; Cl 0.708 -2.044 0.058; Cl -1.129 0.724 1.706; Cl -0.231 1.051 -1.878; Cl 1.901 0.922 0.551; C -2.072 -1.712 -1.726; N -1.938 -0.905 -0.511; H -1.386 -2.554 -1.666; H -3.091 -2.083 -1.845; H -1.807 -1.102 -2.586; H -2.173 -1.448 0.314; H -2.573 -0.114 -0.529"}}, {"species": "GeCl4", "name": "germanium tetrachloride", "formula": "Cl4Ge", "spin": "singlet", "starts_relaxed": {"by the learned potential": 16, "by DFT, until clearly higher": 3}, "in_PBE0-D3(BJ)": {"bonds_to_the_centre": [{"ligand": "Cl", "count": 4, "distances_Å": {"Ge–Cl": 2.113}, "bond_order": 0.9, "relaxed_force_constant_N_per_m": 276, "ligand's_intrinsic_charge_e": -0.26}], "angles_degrees": {"Cl–Ge–Cl": [109, 110]}, "centre's_charge_e": {"intrinsic": 1.03, "Bader": 1.99}, "dipole_moment_D": 0.0, "highest_filled_level_eV": -9.67, "orbital_gap_eV": 7.15, "zero_point_energy_kJ_per_mol": 15.0, "entropy_at_298_K_J_per_mol_K": 348, "strongest_harmonic_infrared_bands_[cm⁻¹,km/mol]": [[167, 23], [456, 248]], "atoms_Å": "Ge 0.000 0.000 0.000; Cl -0.201 1.581 -1.387; Cl -1.105 0.449 1.744; Cl 2.038 -0.244 0.501; Cl -0.732 -1.786 -0.858"}}, {"species": "MeNH2", "name": "methylamine", "formula": "CH5N", "smiles": "CN", "spin": "singlet"}], "run_times": ["search over shapes, conformers and spins, with the learned potential OrbMol-v2, 3 runs (5 to 12 atoms): 12 to 78 s each on 4 vCPUs (AMD EPYC, Intel Xeon).", "PBE0-D3(BJ) relaxations and vibrations, in our DFT code (12 atoms): 177 s on 8 vCPUs (AMD EPYC).", "single points in four functionals, with PBE0's charges and bond orders, in our DFT code (12 atoms): 73 s on 8 vCPUs (AMD EPYC).", "PBE0-D3(BJ) relaxations and vibrations, in our DFT code, 2 runs (5 to 7 atoms): 18 to 120 s each on 4 vCPUs (AMD EPYC).", "single points in four functionals, with PBE0's charges and bond orders, in our DFT code, 2 runs (5 to 7 atoms): 11 to 26 s each on 4 vCPUs (AMD EPYC).", "CCSD(T) in a triple-zeta basis, and MP2 in a quadruple-zeta one, in our DFT code (12 atoms): 135 s on 16 vCPUs (AMD EPYC).", "CCSD(T) in a triple-zeta basis, and MP2 in a quadruple-zeta one, in our DFT code (5 atoms): 21 s on 8 vCPUs (AMD EPYC).", "CCSD(T) in a triple-zeta basis, and MP2 in a quadruple-zeta one, in our DFT code (7 atoms): 5 s on 4 vCPUs (AMD EPYC).", "PBE0-D3(BJ) single points of the two unrelaxed fragments, in our DFT code (5 atoms): 8 s on 4 vCPUs (AMD EPYC)."]}